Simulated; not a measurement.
{"formula": "SnS", "space_group": "Cmcm", "property": "self-trapping of a carrier as a small polaron", "of": {"carrier": "electron"}, "method": {"name": "r²SCAN+rVV10 supercell at one k-point, searched from several distortions in PBEsol, with the carrier's self-interaction avoided by taking its energy from an orbital of the distorted, neutral cell and its forces from a run with a twentieth of it", "program": "VASP 6.6.1, with our DFT code for the permittivities", "known_error": "In 34 cases in oxides and halides, of which only three were free holes, it agreed with measurement on whether a carrier traps itself."}, "notes": ["A starting distortion around a single atom was calculated for Sn, and for no other element.", "The values leave out spin–orbit coupling.", "The remaining notes are on the crystal's structure and ground state.", "A real form can lie above another if it is made at high pressure or temperature. DFT can also misrank two forms, as r²SCAN puts rutile above anatase, and hcp Co above bcc."], "caution": "Some of these results are doubtful; see the notes after them.", "values": {"trapping_energy_eV": 0.0}, "structure": {"cell": {"a": 4.062, "b": 11.565, "c": 4.063}, "sites": [["Sn", "4c", 0, 0.1251, 0.25], ["S", "4c", 0, 0.3476, 0.25]], "relaxed_in": "r²SCAN+rVV10", "starting_structure": "a measured one from the Crystallography Open Database"}, "ground_state": {"method": "r²SCAN+rVV10", "program": "our DFT code", "energy_above_hull_meV_per_atom": 23, "magnetic_order": "none"}, "notes_on_the_results": {"notes": ["By its imaginary polar vibration the perfect crystal would distort at 0 K, and these numbers are for the undistorted form.", "The supercell has 48 atoms, and its images lie 11.6 Å apart. In that cell, at one mean-value k-point, away from Γ, VASP relaxed three starting distortions with PBEsol, in which none bound the electron, and then the likeliest of them with r²SCAN+rVV10. In r²SCAN+rVV10, at that k-point, the undistorted cell's lowest empty orbital is 76% on Sn and 24% on S, counting only what lies within spheres about the atoms, which would miss much of it if it is s-like.", "No self-trapped electron was found. From the likeliest starting structure it spread too far to count as localised in both functionals, even when the forces that it exerts on the atoms were artificially increased. So the trapping energy is given as 0. A large polaron, wider than the cell, isn't ruled out.", "The remaining notes are on the crystal's structure and ground state.", "The crystal lies 23 meV per atom above another structure of this formula, a measured one (COD 8104281) in space group Pnma.", "In r²SCAN+rVV10, a gap as narrow as this crystal's is often half the real one, or less."]}, "run_times": {"this_property": ["Our DFT code, r²SCAN single point, 2 runs (4 atoms): 4 s (120 k-points) and 5 s (400 k-points) on 4 vCPUs.", "Our DFT code, r²SCAN single point with band energies, 4 runs (4 atoms, 240 k-points): from 3 s (bands at 10 k-points) to 15 s (bands at 239 k-points) on 4 vCPUs, summing to 27 s.", "Our DFT code, r²SCAN DFPT Γ-point phonons, permittivity and Born charges with their ground state (4 atoms, 240 k-points, 750-point k-mesh for the density and further k-points of its own for the field's response): 39 s on 16 vCPUs (AMD EPYC)."]}}